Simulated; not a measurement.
{"formula": "Pd5Al2", "space_group": "Ibam", "property": "orbital make-up of the electronic states", "method": {"name": "r²SCAN, with Löwdin's projections of the states", "program": "our DFT code", "known_error": "In our tests on 61 crystals, our DFT code and VASP agreed within 0.05 eV on a centre and 1 point on a share nine times in ten, but another choice of orbitals often changes a share by 10 to 60% of itself, and typically moves a centre by 0.1 eV, or by 0.3 for an early metal's d and 0.7 for a metal's p."}, "notes": ["Our DFT code projects the states on free atoms' orbitals, made orthogonal by Löwdin's method, and our own script averages over energy, so counts and shares are approximate.", "A shell's centre is the mean energy of the middle 80% of its filled states, over all its element's atoms, and its marks are the means around their 10% and 90% points. Its count includes its share of the bonds, so a formally empty shell has one too.", "Energies are from the Fermi level, and states are counted down to −12 eV, or −17 for Al 3p. A shell may have gaps between its marks, so its centre is a mean and needn't be a level. Weight in a distant band can pull a mark far out, and the centre too.", "Densities of states are of both spins, and are converged to about 5%, except beside narrow peaks and in dips. Those at the Fermi level are averaged over about 0.1 eV, so beside a steep edge they take in its tail.", "The rest of the states lies in shells that aren't named, such as most elements' outer s, or in no orbital, as between the atoms. Most metals' empty p shells aren't projected on, so their neighbours' counts and shares take in part of that weight."], "caution": "The crystal's structure or ground state is in some doubt; see the notes after the results.", "values": {"filled_shells": {"Pd 4d": {"electrons_per_atom": 9.4, "centre_eV": -3.03, "lower_mark_eV": -5.0, "upper_mark_eV": -1.2}, "Al 3p": {"electrons_per_atom": 1.9, "centre_eV": -3.79, "lower_mark_eV": -5.9, "upper_mark_eV": -0.9}}, "states_at_the_fermi_level_per_eV_per_atom": 0.32, "mean_states_per_eV_per_atom_in_ranges_from_the_fermi_level": {"−1.5 to 0 eV": 0.81, "−0.3 to 0 eV": 0.32, "0 to 0.3 eV": 0.33, "0 to 1.5 eV": 0.28}, "shares_at_the_fermi_level_percent": {"Pd 4d": 50, "Al 3p": 26, "the rest": 24}, "states_at_the_fermi_level_per_eV_per_atom_of_its_element": {"Pd 4d": 0.22, "Al 3p": 0.29}}, "structure": {"cell": {"a": 6.183, "b": 12.155, "c": 5.488}, "sites": [["Pd", "4a", 0, 0, 0.25], ["Pd", "8g", 0, 0.2304, 0.25], ["Pd", "8j", 0.1597, 0.4136, 0], ["Al", "8j", 0.2314, 0.6239, 0]], "relaxed_in": "r²SCAN", "starting_structure": "a calculated one from the Alexandria database"}, "ground_state": {"method": "r²SCAN", "program": "our DFT code", "energy_above_hull_meV_per_atom": 36, "magnetic_order": "none"}, "notes_on_the_results": {"notes": ["Within 1.5 eV of the Fermi level the density of states, per eV and atom and averaged over about 0.1 eV, is highest (1.76) at −1.40 eV. Within 1.5 eV of the Fermi level it is lowest (0.22) at +1.25 eV.", "The remaining notes are on the crystal's structure and ground state.", "The crystal lies 36 meV per atom above another structure of this formula, one built by analogy with a form of Pd₅Ga₂, in space group Pnma."]}, "run_times": {"this_property": ["Our DFT code, r²SCAN single point with density of states (14 atoms, 7×7×7 k-mesh, 13×13×13 k-mesh for the density of states): 27 s on 16 vCPUs (AMD EPYC)."]}}